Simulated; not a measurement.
{"material": "amorphous Ba₀.₆Hf₀.₄O₁.₄ on GaN", "family": "amorphous insulators on GaN and silicon carbide", "design": {"channel": "GaN", "host": "Ba", "guest": "Hf", "share": 0.4, "nitrogen": 0}, "what": "one periodic stack of amorphous Ba₀.₆Hf₀.₄O₁.₄ and GaN(0001), with two interfaces", "formula": "Ba24Ga120Hf16H18N120O65", "method": "Quenched from the melt with the learned potential PET-MAD, and partly relaxed in r²SCAN with the channel's inner planes held. The barriers use this stack's line-up, HSE06 edges for the channel, and dielectric-dependent PBE0 edges for the vibrating glass. The channel is two mirrored halves, whose backs are capped with hydrogen and face each other across a gap.", "check_against_measurements": {"summary": "Barriers for holes were compared with 18 photoemission values from three groups, mostly of simple oxides on GaN. A change of insulator within one group's values was 0.63 eV off, against 1.03 eV for predicting no change, but among the metal oxides alone it was hardly better than predicting no change. Barriers for electrons failed the same check (1.6 eV off, no better than no change), and oxynitrides, the interface's own dipole and the other properties are unchecked.", "properties": {"barrier for holes": {"bar": "missed, with an error in a change of 0.63 eV, where 0.5 was allowed and predicting no change gives 1.03", "least_change_taken_as_resolved": "0.65 eV"}}, "failed": {"barrier for electrons": "an error in a change of 1.63 eV, against a bar of 0.50 and 1.60 for predicting no change"}}, "known_limit": "Against 12 measured cases on GaN and SiC, ten of this method's conduction edges were within about 0.8 eV, as often high as low. MgO's was about 3 eV too low, and that of an oxide of Al and Ti 1.5 eV too high. So a change in the barrier for electrons between insulators was no better than predicting none.", "caveats": ["By our own rule, a cell is partly crystallised if its cations' strongest Bragg peak is over half a perfect crystal's. Glassy ones have 0.15 to 0.4 of it, and some lie between.", "The hybrid's gaps of these glasses can miss those of real films by about 2 eV either way. Silica's is 9.9 eV against a measured 8.9 (Afanas'ev and Stesmans, 2000), and MgO's barriers on GaN are 2.3 eV for holes and 0.1 for electrons, against a measured 1.2 and 2.8 (Supardan and colleagues, 2019)."], "quench_ps": 13.8, "partly_crystallised": false, "strongest_bragg_peak_of_the_cations": 0.232, "barriers_ev": {"electrons": 2.057, "holes": 0.024}, "r2scan_gap_at_one_k_point_ev": 0.947, "largest_force_left_ev_angstrom": 0.261, "structure_from_learned_potential": {"lattice_angstrom": [[9.567, 5.524, 0.0], [-9.567, 5.524, 0.0], [0.0, 0.0, 49.377]], "sites_fractional": [["Ga", 0.0118, 0.5042, 0.568], ["Ga", 0.172, 0.8332, 0.5705], ["Ga", 1.0, 0.9945, 0.5683], ["Ga", 0.1649, 0.3285, 0.5687], ["Ga", 0.3479, 0.6604, 0.5689], ["Ga", 0.3336, 0.1705, 0.5715], ["Ga", 0.4971, 0.521, 0.5646], ["Ga", 0.6653, 0.8349, 0.5586], ["Ga", 0.5089, 0.0094, 0.571], ["Ga", 0.6697, 0.3422, 0.5687], ["Ga", 0.8268, 0.6663, 0.5697], ["Ga", 0.8377, 0.1736, 0.5699], ["N", 0.1813, 0.6714, 0.5561], ["N", 0.34, 0.007, 0.5576], ["N", 0.1659, 0.1623, 0.5558], ["N", 0.3215, 0.4909, 0.5524], ["N", 0.4995, 0.8393, 0.5553], ["N", 0.5001, 0.3449, 0.5577], ["N", 0.6703, 0.6715, 0.5519], ["N", 0.835, 0.0042, 0.5558], ["N", 0.6713, 0.1745, 0.5559], ["N", 0.8398, 0.5052, 0.5564], ["N", 0.9997, 0.8284, 0.5561], ["N", 0.0014, 0.3321, 0.5549], ["Ga", 0.1686, 0.6677, 0.5164], ["Ga", 0.3339, 0.001, 0.5171], ["Ga", 0.1676, 0.1667, 0.5162], ["Ga", 0.3305, 0.4986, 0.5141], ["Ga", 0.4963, 0.8341, 0.5148], ["Ga", 0.4993, 0.3335, 0.5165], ["Ga", 0.668, 0.6653, 0.5132], ["Ga", 0.8368, 0.0039, 0.515], ["Ga", 0.6674, 0.1675, 0.5163], ["Ga", 0.8346, 0.5007, 0.5163], ["Ga", 0.0002, 0.8321, 0.5164], ["Ga", 0.0006, 0.3334, 0.5158], ["N", 0.0, 0.5, 0.5027], ["N", 0.1667, 0.8333, 0.5027], ["N", 0.0, 0.0, 0.5027], ["N", 0.1667, 0.3333, 0.5027], ["N", 0.3333, 0.6667, 0.5027], ["N", 0.3333, 0.1667, 0.5027], ["N", 0.5, 0.5, 0.5027], ["N", 0.6667, 0.8333, 0.5027], ["N", 0.5, 0.0, 0.5027], ["N", 0.6667, 0.3333, 0.5027], ["N", 0.8333, 0.6667, 0.5027], ["N", 0.8333, 0.1667, 0.5027], ["Ga", 0.0, 0.5, 0.463], ["Ga", 0.1667, 0.8333, 0.463], ["Ga", 0.0, 0.0, 0.463], ["Ga", 0.1667, 0.3333, 0.463], ["Ga", 0.3333, 0.6667, 0.463], ["Ga", 0.3333, 0.1667, 0.463], ["Ga", 0.5, 0.5, 0.463], ["Ga", 0.6667, 0.8333, 0.463], ["Ga", 0.5, 0.0, 0.463], ["Ga", 0.6667, 0.3333, 0.463], ["Ga", 0.8333, 0.6667, 0.463], ["Ga", 0.8333, 0.1667, 0.463], ["N", 0.1667, 0.6667, 0.4501], ["N", 0.3333, 1.0, 0.4501], ["N", 0.1667, 0.1667, 0.4501], ["N", 0.3333, 0.5, 0.4501], ["N", 0.5, 0.8333, 0.4501], ["N", 0.5, 0.3333, 0.4501], ["N", 0.6667, 0.6667, 0.4501], ["N", 0.8333, 1.0, 0.4501], ["N", 0.6667, 0.1667, 0.4501], ["N", 0.8333, 0.5, 0.4501], ["N", 0.0, 0.8333, 0.4501], ["N", 1.0, 0.3333, 0.4501], ["Ga", 0.1667, 0.6667, 0.4104], ["Ga", 0.3333, 1.0, 0.4104], ["Ga", 0.1667, 0.1667, 0.4104], ["Ga", 0.3333, 0.5, 0.4104], ["Ga", 0.5, 0.8333, 0.4104], ["Ga", 0.5, 0.3333, 0.4104], ["Ga", 0.6667, 0.6667, 0.4104], ["Ga", 0.8333, 1.0, 0.4104], ["Ga", 0.6667, 0.1667, 0.4104], ["Ga", 0.8333, 0.5, 0.4104], ["Ga", 0.0, 0.8333, 0.4104], ["Ga", 1.0, 0.3333, 0.4104], ["N", 0.0, 0.5, 0.3975], ["N", 0.1667, 0.8333, 0.3975], ["N", 0.0, 0.0, 0.3975], ["N", 0.1667, 0.3333, 0.3975], ["N", 0.3333, 0.6667, 0.3975], ["N", 0.3333, 0.1667, 0.3975], ["N", 0.5, 0.5, 0.3975], ["N", 0.6667, 0.8333, 0.3975], ["N", 0.5, 0.0, 0.3975], ["N", 0.6667, 0.3333, 0.3975], ["N", 0.8333, 0.6667, 0.3975], ["N", 0.8333, 0.1667, 0.3975], ["Ga", 0.0, 0.5, 0.3578], ["Ga", 0.1667, 0.8333, 0.3578], ["Ga", 0.0, 0.0, 0.3578], ["Ga", 0.1667, 0.3333, 0.3578], ["Ga", 0.3333, 0.6667, 0.3578], ["Ga", 0.3333, 0.1667, 0.3578], ["Ga", 0.5, 0.5, 0.3578], ["Ga", 0.6667, 0.8333, 0.3578], ["Ga", 0.5, 0.0, 0.3578], ["Ga", 0.6667, 0.3333, 0.3578], ["Ga", 0.8333, 0.6667, 0.3578], ["Ga", 0.8333, 0.1667, 0.3578], ["N", 0.1667, 0.6667, 0.3449], ["N", 0.3333, 1.0, 0.3449], ["N", 0.1667, 0.1667, 0.3449], ["N", 0.3333, 0.5, 0.3449], ["N", 0.5, 0.8333, 0.3449], ["N", 0.5, 0.3333, 0.3449], ["N", 0.6667, 0.6667, 0.3449], ["N", 0.8333, 1.0, 0.3449], ["N", 0.6667, 0.1667, 0.3449], ["N", 0.8333, 0.5, 0.3449], ["N", 0.0, 0.8333, 0.3449], ["N", 1.0, 0.3333, 0.3449], ["H", 0.3333, 1.0, 0.3242], ["H", 0.1667, 0.1667, 0.3242], ["H", 0.3333, 0.5, 0.3242], ["H", 0.5, 0.8333, 0.3242], ["H", 0.6667, 0.6667, 0.3242], ["H", 0.6667, 0.1667, 0.3242], ["H", 0.8333, 0.5, 0.3242], ["H", 0.0, 0.8333, 0.3242], ["H", 1.0, 0.3333, 0.3242], ["Ga", 0.9977, 0.4991, 0.9982], ["Ga", 0.166, 0.8317, 0.0073], ["Ga", 0.0023, 0.0064, 0.9979], ["Ga", 0.1729, 0.3335, 0.9993], ["Ga", 0.3342, 0.6641, 0.0002], ["Ga", 0.3321, 0.1618, 0.996], ["Ga", 0.5012, 0.5005, 0.9982], ["Ga", 0.6689, 0.8318, 0.9984], ["Ga", 0.4999, 0.9987, 0.0081], ["Ga", 0.6699, 0.3391, 0.9959], ["Ga", 0.8341, 0.6658, 0.9991], ["Ga", 0.8337, 0.1645, 0.0097], ["N", 0.166, 0.6639, 0.0131], ["N", 0.3335, 0.9986, 0.0144], ["N", 0.1714, 0.1674, 0.0125], ["N", 0.3359, 0.5001, 0.0135], ["N", 0.5022, 0.8328, 0.0132], ["N", 0.4996, 0.3303, 0.0106], ["N", 0.6679, 0.6662, 0.0127], ["N", 0.8315, 0.9964, 0.0141], ["N", 0.6663, 0.1691, 0.0128], ["N", 0.8334, 0.4997, 0.0129], ["N", 0.0005, 0.8362, 0.0124], ["N", 0.0022, 0.3335, 0.0127], ["Ga", 0.1665, 0.6644, 0.0532], ["Ga", 0.3326, 0.002, 0.0544], ["Ga", 0.1678, 0.167, 0.0517], ["Ga", 0.3346, 0.4993, 0.0525], ["Ga", 0.5007, 0.8307, 0.0533], ["Ga", 0.4998, 0.3332, 0.0508], ["Ga", 0.6662, 0.6654, 0.052], ["Ga", 0.8331, 0.9963, 0.0536], ["Ga", 0.6665, 0.1698, 0.0542], ["Ga", 0.833, 0.5, 0.0519], ["Ga", 0.9974, 0.8334, 0.0529], ["Ga", 0.0041, 0.3368, 0.0532], ["N", 0.0, 0.5, 0.0656], ["N", 0.1667, 0.8333, 0.0656], ["N", 0.0, 0.0, 0.0656], ["N", 0.1667, 0.3333, 0.0656], ["N", 0.3333, 0.6667, 0.0656], ["N", 0.3333, 0.1667, 0.0656], ["N", 0.5, 0.5, 0.0656], ["N", 0.6667, 0.8333, 0.0656], ["N", 0.5, 0.0, 0.0656], ["N", 0.6667, 0.3333, 0.0656], ["N", 0.8333, 0.6667, 0.0656], ["N", 0.8333, 0.1667, 0.0656], ["Ga", 0.0, 0.5, 0.1052], ["Ga", 0.1667, 0.8333, 0.1052], ["Ga", 0.0, 0.0, 0.1052], ["Ga", 0.1667, 0.3333, 0.1052], ["Ga", 0.3333, 0.6667, 0.1052], ["Ga", 0.3333, 0.1667, 0.1052], ["Ga", 0.5, 0.5, 0.1052], ["Ga", 0.6667, 0.8333, 0.1052], ["Ga", 0.5, 0.0, 0.1052], ["Ga", 0.6667, 0.3333, 0.1052], ["Ga", 0.8333, 0.6667, 0.1052], ["Ga", 0.8333, 0.1667, 0.1052], ["N", 0.1667, 0.6667, 0.1182], ["N", 0.3333, 1.0, 0.1182], ["N", 0.1667, 0.1667, 0.1182], ["N", 0.3333, 0.5, 0.1182], ["N", 0.5, 0.8333, 0.1182], ["N", 0.5, 0.3333, 0.1182], ["N", 0.6667, 0.6667, 0.1182], ["N", 0.8333, 1.0, 0.1182], ["N", 0.6667, 0.1667, 0.1182], ["N", 0.8333, 0.5, 0.1182], ["N", 0.0, 0.8333, 0.1182], ["N", 1.0, 0.3333, 0.1182], ["Ga", 0.1667, 0.6667, 0.1578], ["Ga", 0.3333, 1.0, 0.1578], ["Ga", 0.1667, 0.1667, 0.1578], ["Ga", 0.3333, 0.5, 0.1578], ["Ga", 0.5, 0.8333, 0.1578], ["Ga", 0.5, 0.3333, 0.1578], ["Ga", 0.6667, 0.6667, 0.1578], ["Ga", 0.8333, 1.0, 0.1578], ["Ga", 0.6667, 0.1667, 0.1578], ["Ga", 0.8333, 0.5, 0.1578], ["Ga", 0.0, 0.8333, 0.1578], ["Ga", 1.0, 0.3333, 0.1578], ["N", 0.0, 0.5, 0.1708], ["N", 0.1667, 0.8333, 0.1708], ["N", 0.0, 0.0, 0.1708], ["N", 0.1667, 0.3333, 0.1708], ["N", 0.3333, 0.6667, 0.1708], ["N", 0.3333, 0.1667, 0.1708], ["N", 0.5, 0.5, 0.1708], ["N", 0.6667, 0.8333, 0.1708], ["N", 0.5, 0.0, 0.1708], ["N", 0.6667, 0.3333, 0.1708], ["N", 0.8333, 0.6667, 0.1708], ["N", 0.8333, 0.1667, 0.1708], ["Ga", 0.0, 0.5, 0.2104], ["Ga", 0.1667, 0.8333, 0.2104], ["Ga", 0.0, 0.0, 0.2104], ["Ga", 0.1667, 0.3333, 0.2104], ["Ga", 0.3333, 0.6667, 0.2104], ["Ga", 0.3333, 0.1667, 0.2104], ["Ga", 0.5, 0.5, 0.2104], ["Ga", 0.6667, 0.8333, 0.2104], ["Ga", 0.5, 0.0, 0.2104], ["Ga", 0.6667, 0.3333, 0.2104], ["Ga", 0.8333, 0.6667, 0.2104], ["Ga", 0.8333, 0.1667, 0.2104], ["N", 0.1667, 0.6667, 0.2234], ["N", 0.3333, 1.0, 0.2234], ["N", 0.1667, 0.1667, 0.2234], ["N", 0.3333, 0.5, 0.2234], ["N", 0.5, 0.8333, 0.2234], ["N", 0.5, 0.3333, 0.2234], ["N", 0.6667, 0.6667, 0.2234], ["N", 0.8333, 1.0, 0.2234], ["N", 0.6667, 0.1667, 0.2234], ["N", 0.8333, 0.5, 0.2234], ["N", 0.0, 0.8333, 0.2234], ["N", 1.0, 0.3333, 0.2234], ["H", 0.3333, 1.0, 0.244], ["H", 0.1667, 0.1667, 0.244], ["H", 0.3333, 0.5, 0.244], ["H", 0.5, 0.8333, 0.244], ["H", 0.6667, 0.6667, 0.244], ["H", 0.6667, 0.1667, 0.244], ["H", 0.8333, 0.5, 0.244], ["H", 0.0, 0.8333, 0.244], ["H", 1.0, 0.3333, 0.244], ["Ba", 0.5437, 0.109, 0.7899], ["Hf", 0.2297, 0.6578, 0.6853], ["O", 0.6795, 0.0822, 0.848], ["O", 0.1693, 0.8249, 0.6068], ["O", 0.4456, 0.7835, 0.8662], ["Ba", 0.9642, 0.6494, 0.6318], ["O", 0.2269, 0.4627, 0.8595], ["O", 0.3419, 0.6698, 0.964], ["O", 0.7023, 0.966, 0.7965], ["Ba", 0.3473, 0.9699, 0.6413], ["O", 0.87, 0.4351, 0.853], ["O", 0.4013, 0.838, 0.681], ["O", 0.245, 0.5787, 0.719], ["Hf", 0.7845, 0.2615, 0.8742], ["Hf", 0.7085, 0.4803, 0.7632], ["O", 0.8874, 0.2311, 0.708], ["O", 0.039, 0.2017, 0.6521], ["O", 0.3532, 0.9558, 0.8974], ["O", 0.9893, 0.6734, 0.9113], ["Hf", 0.8633, 0.514, 0.9347], ["O", 0.9432, 0.2009, 0.864], ["O", 0.3229, 0.1817, 0.6095], ["O", 0.9808, 0.9816, 0.6056], ["Ba", 0.5666, 0.6545, 0.726], ["O", 0.8086, 0.8282, 0.9089], ["O", 0.8372, 0.6679, 0.962], ["O", 0.9693, 0.6914, 0.8304], ["O", 0.8754, 0.3698, 0.6474], ["Hf", 0.8354, 0.9931, 0.8864], ["Ba", 0.4878, 0.2699, 0.9237], ["Hf", 0.2168, 0.1462, 0.7582], ["Ba", 0.8507, 0.1575, 0.7552], ["O", 0.668, 0.83, 0.962], ["Ba", 0.7931, 0.6449, 0.8695], ["O", 0.762, 0.6475, 0.6048], ["Hf", 0.4066, 0.5943, 0.8803], ["O", 0.9997, 0.081, 0.806], ["O", 0.6563, 0.3417, 0.6067], ["Ba", 0.8189, 0.4066, 0.698], ["O", 0.8096, 0.9089, 0.8498], ["Ba", 0.5463, 0.7396, 0.8175], ["O", 0.5567, 0.0292, 0.6075], ["Ba", 0.9518, 0.843, 0.7001], ["O", 0.5009, 0.5167, 0.9608], ["O", 0.6615, 0.2954, 0.7459], ["Ba", 0.1444, 0.3057, 0.7019], ["O", 0.1602, 0.0286, 0.6592], ["Ba", 0.926, 0.2124, 0.9433], ["O", 0.7694, 0.8982, 0.7317], ["Ba", 0.1392, 0.9735, 0.8262], ["Ba", 0.1283, 0.6455, 0.8735], ["O", 0.6079, 0.5885, 0.7747], ["O", 0.4087, 0.9501, 0.7538], ["O", 0.171, 0.3193, 0.6063], ["O", 0.1145, 0.2492, 0.7556], ["Ba", 0.8596, 0.8368, 0.775], ["Ba", 0.7223, 0.8505, 0.6224], ["Hf", 0.1552, 0.2735, 0.8782], ["Ba", 0.5051, 0.4427, 0.6248], ["O", 0.6916, 0.3384, 0.9599], ["O", 0.7024, 0.4024, 0.8027], ["Ba", 0.4731, 0.869, 0.9302], ["Hf", 0.7023, 0.2185, 0.6273], ["O", 0.6953, 0.5261, 0.9181], ["O", 0.7154, 0.0579, 0.9026], ["Hf", 0.9207, 0.5097, 0.8118], ["O", 0.5826, 0.2155, 0.8762], ["O", 0.6033, 0.1673, 0.6623], ["O", 0.3234, 0.1031, 0.9619], ["Hf", 0.1296, 0.121, 0.6287], ["O", 0.7472, 0.8075, 0.6683], ["O", 0.3824, 0.0004, 0.8344], ["O", 0.1199, 0.5677, 0.8023], ["O", 0.0627, 0.6795, 0.686], ["O", 0.1817, 0.3578, 0.9626], ["O", 0.5331, 0.5651, 0.8556], ["Hf", 0.3266, 0.513, 0.94], ["O", 0.8539, 0.1906, 0.6078], ["Hf", 0.0449, 0.3668, 0.6314], ["O", 0.7516, 0.5845, 0.7264], ["Ba", 0.1613, 0.3651, 0.8046], ["O", 0.895, 0.2784, 0.8071], ["O", 0.3124, 0.3816, 0.9058], ["Ba", 0.4895, 0.3214, 0.8354], ["O", 0.3221, 0.2204, 0.725], ["O", 0.9874, 0.0281, 0.9631], ["O", 0.1865, 0.5055, 0.6582], ["Ba", 0.4507, 0.0972, 0.7143], ["Ba", 0.7023, 0.9912, 0.6891], ["O", 0.0448, 0.5032, 0.604], ["Hf", 0.4801, 0.9971, 0.866], ["O", 0.909, 0.5938, 0.7738], ["Ba", 0.0955, 0.9381, 0.9294], ["O", 0.5173, 0.6559, 0.9162], ["O", 0.471, 0.6258, 0.5946], ["O", 0.9896, 0.4929, 0.9621], ["O", 0.328, 0.1907, 0.7921], ["O", 0.0959, 0.9417, 0.7523], ["Ba", 0.1791, 0.7249, 0.7578], ["O", 0.2329, 0.1929, 0.8557], ["Hf", 0.8424, 0.0905, 0.8236], ["Hf", 0.6875, 0.6866, 0.9379], ["O", 0.0267, 0.1104, 0.9039], ["O", 0.858, 0.3622, 0.9098], ["O", 0.2628, 0.5947, 0.9106]]}, "structure_after_r2scan": {"lattice_angstrom": [[9.567, 5.524, 0.0], [-9.567, 5.524, 0.0], [0.0, 0.0, 49.377]], "sites_fractional": [["Ga", 0.0101, 0.5024, 0.5681], ["Ga", 0.1717, 0.833, 0.5711], ["Ga", 0.0036, 0.9954, 0.5679], ["Ga", 0.1649, 0.3296, 0.5683], ["Ga", 0.3482, 0.6642, 0.5683], ["Ga", 0.3376, 0.1752, 0.5705], ["Ga", 0.4999, 0.5194, 0.5645], ["Ga", 0.656, 0.8226, 0.5628], ["Ga", 0.5063, 0.009, 0.5703], ["Ga", 0.6706, 0.3423, 0.569], ["Ga", 0.8322, 0.668, 0.5693], ["Ga", 0.8346, 0.1696, 0.5693], ["N", 0.1797, 0.6703, 0.5561], ["N", 0.3382, 0.0071, 0.5573], ["N", 0.1673, 0.1647, 0.5552], ["N", 0.3244, 0.4933, 0.553], ["N", 0.4993, 0.8405, 0.5548], ["N", 0.5038, 0.3461, 0.5566], ["N", 0.6734, 0.6693, 0.5518], ["N", 0.83, 0.9959, 0.5571], ["N", 0.6704, 0.1742, 0.5557], ["N", 0.8403, 0.5046, 0.5562], ["N", 0.0027, 0.8296, 0.5556], ["N", 0.0001, 0.3303, 0.5548], ["Ga", 0.1688, 0.6679, 0.5166], ["Ga", 0.3335, 0.0007, 0.5172], ["Ga", 0.1675, 0.1669, 0.5161], ["Ga", 0.3306, 0.4987, 0.5145], ["Ga", 0.4981, 0.8346, 0.515], ["Ga", 0.5002, 0.3341, 0.5164], ["Ga", 0.6686, 0.6665, 0.5135], ["Ga", 0.8346, 0.0014, 0.5161], ["Ga", 0.6671, 0.1677, 0.5163], ["Ga", 0.8344, 0.5007, 0.5165], ["Ga", 0.0005, 0.832, 0.5164], ["Ga", 0.0004, 0.3333, 0.5159], ["N", 0.0, 0.5, 0.5027], ["N", 0.1667, 0.8333, 0.5027], ["N", 0.0, 0.0, 0.5027], ["N", 0.1667, 0.3333, 0.5027], ["N", 0.3333, 0.6667, 0.5027], ["N", 0.3333, 0.1667, 0.5027], ["N", 0.5, 0.5, 0.5027], ["N", 0.6667, 0.8333, 0.5027], ["N", 0.5, 0.0, 0.5027], ["N", 0.6667, 0.3333, 0.5027], ["N", 0.8333, 0.6667, 0.5027], ["N", 0.8333, 0.1667, 0.5027], ["Ga", 0.0, 0.5, 0.463], ["Ga", 0.1667, 0.8333, 0.463], ["Ga", 0.0, 0.0, 0.463], ["Ga", 0.1667, 0.3333, 0.463], ["Ga", 0.3333, 0.6667, 0.463], ["Ga", 0.3333, 0.1667, 0.463], ["Ga", 0.5, 0.5, 0.463], ["Ga", 0.6667, 0.8333, 0.463], ["Ga", 0.5, 0.0, 0.463], ["Ga", 0.6667, 0.3333, 0.463], ["Ga", 0.8333, 0.6667, 0.463], ["Ga", 0.8333, 0.1667, 0.463], ["N", 0.1667, 0.6667, 0.4501], ["N", 0.3333, 1.0, 0.4501], ["N", 0.1667, 0.1667, 0.4501], ["N", 0.3333, 0.5, 0.4501], ["N", 0.5, 0.8333, 0.4501], ["N", 0.5, 0.3333, 0.4501], ["N", 0.6667, 0.6667, 0.4501], ["N", 0.8333, 1.0, 0.4501], ["N", 0.6667, 0.1667, 0.4501], ["N", 0.8333, 0.5, 0.4501], ["N", 0.0, 0.8333, 0.4501], ["N", 1.0, 0.3333, 0.4501], ["Ga", 0.1667, 0.6667, 0.4104], ["Ga", 0.3333, 1.0, 0.4104], ["Ga", 0.1667, 0.1667, 0.4104], ["Ga", 0.3333, 0.5, 0.4104], ["Ga", 0.5, 0.8333, 0.4104], ["Ga", 0.5, 0.3333, 0.4104], ["Ga", 0.6667, 0.6667, 0.4104], ["Ga", 0.8333, 1.0, 0.4104], ["Ga", 0.6667, 0.1667, 0.4104], ["Ga", 0.8333, 0.5, 0.4104], ["Ga", 0.0, 0.8333, 0.4104], ["Ga", 1.0, 0.3333, 0.4104], ["N", 0.0, 0.5, 0.3975], ["N", 0.1667, 0.8333, 0.3975], ["N", 0.0, 0.0, 0.3975], ["N", 0.1667, 0.3333, 0.3975], ["N", 0.3333, 0.6667, 0.3975], ["N", 0.3333, 0.1667, 0.3975], ["N", 0.5, 0.5, 0.3975], ["N", 0.6667, 0.8333, 0.3975], ["N", 0.5, 0.0, 0.3975], ["N", 0.6667, 0.3333, 0.3975], ["N", 0.8333, 0.6667, 0.3975], ["N", 0.8333, 0.1667, 0.3975], ["Ga", 0.0, 0.5, 0.3578], ["Ga", 0.1667, 0.8333, 0.3578], ["Ga", 0.0, 0.0, 0.3578], ["Ga", 0.1667, 0.3333, 0.3578], ["Ga", 0.3333, 0.6667, 0.3578], ["Ga", 0.3333, 0.1667, 0.3578], ["Ga", 0.5, 0.5, 0.3578], ["Ga", 0.6667, 0.8333, 0.3578], ["Ga", 0.5, 0.0, 0.3578], ["Ga", 0.6667, 0.3333, 0.3578], ["Ga", 0.8333, 0.6667, 0.3578], ["Ga", 0.8333, 0.1667, 0.3578], ["N", 0.1667, 0.6667, 0.3449], ["N", 0.3333, 1.0, 0.3449], ["N", 0.1667, 0.1667, 0.3449], ["N", 0.3333, 0.5, 0.3449], ["N", 0.5, 0.8333, 0.3449], ["N", 0.5, 0.3333, 0.3449], ["N", 0.6667, 0.6667, 0.3449], ["N", 0.8333, 1.0, 0.3449], ["N", 0.6667, 0.1667, 0.3449], ["N", 0.8333, 0.5, 0.3449], ["N", 0.0, 0.8333, 0.3449], ["N", 1.0, 0.3333, 0.3449], ["H", 0.3333, 1.0, 0.3242], ["H", 0.1667, 0.1667, 0.3242], ["H", 0.3333, 0.5, 0.3242], ["H", 0.5, 0.8333, 0.3242], ["H", 0.6667, 0.6667, 0.3242], ["H", 0.6667, 0.1667, 0.3242], ["H", 0.8333, 0.5, 0.3242], ["H", 0.0, 0.8333, 0.3242], ["H", 1.0, 0.3333, 0.3242], ["Ga", 0.9954, 0.4986, 0.9974], ["Ga", 0.1662, 0.833, 0.0061], ["Ga", 0.0004, 0.0061, 0.9975], ["Ga", 0.1712, 0.3319, 0.999], ["Ga", 0.3324, 0.6626, 0.9995], ["Ga", 0.3302, 0.1592, 0.9961], ["Ga", 0.4988, 0.4987, 0.9981], ["Ga", 0.6669, 0.8302, 0.9983], ["Ga", 0.4987, 0.9983, 0.0074], ["Ga", 0.6676, 0.3374, 0.9954], ["Ga", 0.8319, 0.6644, 0.9987], ["Ga", 0.8332, 0.1636, 0.009], ["N", 0.1643, 0.6637, 0.0126], ["N", 0.3332, 0.9981, 0.0149], ["N", 0.1698, 0.1662, 0.0125], ["N", 0.3341, 0.4991, 0.0134], ["N", 0.5, 0.8317, 0.0131], ["N", 0.498, 0.329, 0.0107], ["N", 0.6662, 0.6648, 0.0126], ["N", 0.8295, 0.9951, 0.0142], ["N", 0.6658, 0.1684, 0.0127], ["N", 0.8316, 0.4986, 0.0126], ["N", 0.9994, 0.8352, 0.012], ["N", 0.0013, 0.3335, 0.0125], ["Ga", 0.1663, 0.6646, 0.0526], ["Ga", 0.3325, 0.0016, 0.0542], ["Ga", 0.1677, 0.167, 0.0515], ["Ga", 0.3343, 0.4992, 0.0522], ["Ga", 0.5004, 0.8307, 0.0529], ["Ga", 0.4994, 0.3331, 0.0506], ["Ga", 0.666, 0.6651, 0.0517], ["Ga", 0.8329, 0.9963, 0.0533], ["Ga", 0.6663, 0.1696, 0.0537], ["Ga", 0.8326, 0.4999, 0.0515], ["Ga", 0.9974, 0.8333, 0.0523], ["Ga", 0.0039, 0.3368, 0.0527], ["N", 0.0, 0.5, 0.0656], ["N", 0.1667, 0.8333, 0.0656], ["N", 0.0, 0.0, 0.0656], ["N", 0.1667, 0.3333, 0.0656], ["N", 0.3333, 0.6667, 0.0656], ["N", 0.3333, 0.1667, 0.0656], ["N", 0.5, 0.5, 0.0656], ["N", 0.6667, 0.8333, 0.0656], ["N", 0.5, 0.0, 0.0656], ["N", 0.6667, 0.3333, 0.0656], ["N", 0.8333, 0.6667, 0.0656], ["N", 0.8333, 0.1667, 0.0656], ["Ga", 0.0, 0.5, 0.1052], ["Ga", 0.1667, 0.8333, 0.1052], ["Ga", 0.0, 0.0, 0.1052], ["Ga", 0.1667, 0.3333, 0.1052], ["Ga", 0.3333, 0.6667, 0.1052], ["Ga", 0.3333, 0.1667, 0.1052], ["Ga", 0.5, 0.5, 0.1052], ["Ga", 0.6667, 0.8333, 0.1052], ["Ga", 0.5, 0.0, 0.1052], ["Ga", 0.6667, 0.3333, 0.1052], ["Ga", 0.8333, 0.6667, 0.1052], ["Ga", 0.8333, 0.1667, 0.1052], ["N", 0.1667, 0.6667, 0.1182], ["N", 0.3333, 1.0, 0.1182], ["N", 0.1667, 0.1667, 0.1182], ["N", 0.3333, 0.5, 0.1182], ["N", 0.5, 0.8333, 0.1182], ["N", 0.5, 0.3333, 0.1182], ["N", 0.6667, 0.6667, 0.1182], ["N", 0.8333, 1.0, 0.1182], ["N", 0.6667, 0.1667, 0.1182], ["N", 0.8333, 0.5, 0.1182], ["N", 0.0, 0.8333, 0.1182], ["N", 1.0, 0.3333, 0.1182], ["Ga", 0.1667, 0.6667, 0.1578], ["Ga", 0.3333, 1.0, 0.1578], ["Ga", 0.1667, 0.1667, 0.1578], ["Ga", 0.3333, 0.5, 0.1578], ["Ga", 0.5, 0.8333, 0.1578], ["Ga", 0.5, 0.3333, 0.1578], ["Ga", 0.6667, 0.6667, 0.1578], ["Ga", 0.8333, 1.0, 0.1578], ["Ga", 0.6667, 0.1667, 0.1578], ["Ga", 0.8333, 0.5, 0.1578], ["Ga", 0.0, 0.8333, 0.1578], ["Ga", 1.0, 0.3333, 0.1578], ["N", 0.0, 0.5, 0.1708], ["N", 0.1667, 0.8333, 0.1708], ["N", 0.0, 0.0, 0.1708], ["N", 0.1667, 0.3333, 0.1708], ["N", 0.3333, 0.6667, 0.1708], ["N", 0.3333, 0.1667, 0.1708], ["N", 0.5, 0.5, 0.1708], ["N", 0.6667, 0.8333, 0.1708], ["N", 0.5, 0.0, 0.1708], ["N", 0.6667, 0.3333, 0.1708], ["N", 0.8333, 0.6667, 0.1708], ["N", 0.8333, 0.1667, 0.1708], ["Ga", 0.0, 0.5, 0.2104], ["Ga", 0.1667, 0.8333, 0.2104], ["Ga", 0.0, 0.0, 0.2104], ["Ga", 0.1667, 0.3333, 0.2104], ["Ga", 0.3333, 0.6667, 0.2104], ["Ga", 0.3333, 0.1667, 0.2104], ["Ga", 0.5, 0.5, 0.2104], ["Ga", 0.6667, 0.8333, 0.2104], ["Ga", 0.5, 0.0, 0.2104], ["Ga", 0.6667, 0.3333, 0.2104], ["Ga", 0.8333, 0.6667, 0.2104], ["Ga", 0.8333, 0.1667, 0.2104], ["N", 0.1667, 0.6667, 0.2234], ["N", 0.3333, 1.0, 0.2234], ["N", 0.1667, 0.1667, 0.2234], ["N", 0.3333, 0.5, 0.2234], ["N", 0.5, 0.8333, 0.2234], ["N", 0.5, 0.3333, 0.2234], ["N", 0.6667, 0.6667, 0.2234], ["N", 0.8333, 1.0, 0.2234], ["N", 0.6667, 0.1667, 0.2234], ["N", 0.8333, 0.5, 0.2234], ["N", 0.0, 0.8333, 0.2234], ["N", 1.0, 0.3333, 0.2234], ["H", 0.3333, 1.0, 0.244], ["H", 0.1667, 0.1667, 0.244], ["H", 0.3333, 0.5, 0.244], ["H", 0.5, 0.8333, 0.244], ["H", 0.6667, 0.6667, 0.244], ["H", 0.6667, 0.1667, 0.244], ["H", 0.8333, 0.5, 0.244], ["H", 0.0, 0.8333, 0.244], ["H", 1.0, 0.3333, 0.244], ["Ba", 0.5137, 0.0744, 0.792], ["Hf", 0.2048, 0.6244, 0.6878], ["O", 0.6609, 0.0492, 0.8509], ["O", 0.1668, 0.8181, 0.6072], ["O", 0.4252, 0.7764, 0.8708], ["Ba", 0.9634, 0.6404, 0.6341], ["O", 0.2172, 0.4595, 0.8587], ["O", 0.3351, 0.6642, 0.9634], ["O", 0.6634, 0.9117, 0.8009], ["Ba", 0.3432, 0.9657, 0.6425], ["O", 0.8583, 0.4172, 0.8514], ["O", 0.3652, 0.8131, 0.6832], ["O", 0.2304, 0.5374, 0.7194], ["Hf", 0.7697, 0.2457, 0.8737], ["Hf", 0.6665, 0.417, 0.7609], ["O", 0.8469, 0.1537, 0.7065], ["O", 0.021, 0.1844, 0.6489], ["O", 0.3451, 0.9643, 0.8996], ["O", 0.9751, 0.6676, 0.9107], ["Hf", 0.8509, 0.5073, 0.9338], ["O", 0.934, 0.1924, 0.8637], ["O", 0.3396, 0.2027, 0.6073], ["O", 0.0085, 0.9884, 0.6052], ["Ba", 0.4913, 0.5834, 0.7335], ["O", 0.8012, 0.8229, 0.9101], ["O", 0.8302, 0.663, 0.9617], ["O", 0.9101, 0.6589, 0.824], ["O", 0.8644, 0.3598, 0.6474], ["Hf", 0.8361, 0.9916, 0.8882], ["Ba", 0.4746, 0.2541, 0.9218], ["Hf", 0.1539, 0.0837, 0.7613], ["Ba", 0.8059, 0.0877, 0.7554], ["O", 0.6591, 0.8244, 0.9621], ["Ba", 0.7722, 0.64, 0.8688], ["O", 0.7786, 0.6594, 0.6048], ["Hf", 0.3963, 0.585, 0.8805], ["O", 0.9655, 0.0377, 0.8033], ["O", 0.6594, 0.3439, 0.6068], ["Ba", 0.7917, 0.3428, 0.6982], ["O", 0.8318, 0.9055, 0.8528], ["Ba", 0.4394, 0.7305, 0.8181], ["O", 0.5466, 0.0262, 0.6067], ["Ba", 0.8718, 0.7525, 0.709], ["O", 0.495, 0.5112, 0.961], ["O", 0.6244, 0.2309, 0.7456], ["Ba", 0.1125, 0.2419, 0.7007], ["O", 0.2079, 0.0847, 0.6592], ["Ba", 0.9233, 0.2179, 0.9426], ["O", 0.706, 0.822, 0.7336], ["Ba", 0.1161, 0.9531, 0.8289], ["Ba", 0.1024, 0.6165, 0.8743], ["O", 0.5505, 0.5004, 0.7763], ["O", 0.3784, 0.8935, 0.7575], ["O", 0.1697, 0.3253, 0.6056], ["O", 0.0737, 0.206, 0.7553], ["Ba", 0.8033, 0.7627, 0.7852], ["Ba", 0.7637, 0.8813, 0.6245], ["Hf", 0.1467, 0.2691, 0.8769], ["Ba", 0.5449, 0.4819, 0.6282], ["O", 0.6826, 0.3278, 0.9594], ["O", 0.6709, 0.3514, 0.8015], ["Ba", 0.4698, 0.8654, 0.9296], ["Hf", 0.6929, 0.2086, 0.6271], ["O", 0.6818, 0.5176, 0.9179], ["O", 0.7187, 0.0618, 0.9048], ["Hf", 0.8854, 0.4764, 0.8104], ["O", 0.5698, 0.2048, 0.8735], ["O", 0.5973, 0.1453, 0.662], ["O", 0.3156, 0.0885, 0.9627], ["Hf", 0.152, 0.1426, 0.6272], ["O", 0.7173, 0.7523, 0.6656], ["O", 0.3493, 0.9374, 0.8348], ["O", 0.0892, 0.5413, 0.8024], ["O", 0.0336, 0.6351, 0.6919], ["O", 0.1773, 0.3506, 0.9625], ["O", 0.5182, 0.5783, 0.8517], ["Hf", 0.3197, 0.506, 0.9397], ["O", 0.8442, 0.1822, 0.6069], ["Hf", 0.0325, 0.3557, 0.631], ["O", 0.6814, 0.5086, 0.7242], ["Ba", 0.1202, 0.3273, 0.8037], ["O", 0.8598, 0.2299, 0.8061], ["O", 0.3104, 0.3777, 0.9041], ["Ba", 0.4654, 0.3443, 0.8253], ["O", 0.2533, 0.1353, 0.7273], ["O", 0.9797, 0.0281, 0.963], ["O", 0.1702, 0.4897, 0.6581], ["Ba", 0.409, 0.0422, 0.7173], ["Ba", 0.6478, 0.9173, 0.691], ["O", 0.0342, 0.4963, 0.604], ["Hf", 0.46, 0.9857, 0.8671], ["O", 0.8668, 0.5393, 0.77], ["Ba", 0.0859, 0.9283, 0.93], ["O", 0.5079, 0.6499, 0.9162], ["O", 0.4978, 0.6509, 0.5923], ["O", 0.9807, 0.4888, 0.9614], ["O", 0.2871, 0.1404, 0.7922], ["O", 0.0321, 0.8775, 0.7576], ["Ba", 0.1348, 0.6876, 0.7574], ["O", 0.2178, 0.1935, 0.8516], ["Hf", 0.8151, 0.0488, 0.8245], ["Hf", 0.6779, 0.6796, 0.9381], ["O", 0.0281, 0.1082, 0.9041], ["O", 0.8481, 0.3608, 0.9082], ["O", 0.244, 0.5757, 0.9109]]}, "definitions": "The barrier for holes is the channel's valence edge less the insulator's, and that for electrons is the insulator's conduction edge less the channel's. By our own rule, the glass's valence edge passes over one filled level for every 20 anions, which in oxides usually puts it 0.2 to 0.7 eV under the highest, and with nitrogen can put it further. Its conduction edge passes over up to as many empty levels that are spread over fewer than ten atoms.", "run_times": ["r²SCAN and HSE06 on the channel's crystal (4 atoms): 11 s on 16 vCPUs (Intel Xeon).", "melt, quench and vibrations of the glass with PET-MAD, 6 runs (96 atoms): 1,616 to 1,726 s each on 4 vCPUs (AMD EPYC).", "r²SCAN relaxation of the glass in the DFT code, 6 runs (96 atoms): 256 to 1,363 s each on 16 vCPUs (AMD EPYC, Intel Xeon).", "levels of the glass in the DFT code, once with HSE06 and twice with dielectric-dependent PBE0, 6 runs (96 atoms): 517 to 951 s each on 16 vCPUs (AMD EPYC).", "melt and quench of the insulator on the channel with PET-MAD, 10 runs (273 atoms): 573 to 1,420 s each on 16 vCPUs (AMD EPYC, Intel Xeon).", "r²SCAN relaxation of the stack in the DFT code, 10 runs (363 atoms): 571 to 1,676 s each on 16 vCPUs (AMD EPYC, Intel Xeon)."]}